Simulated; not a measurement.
{"series": "Guests put into the same voids of amorphous Mo₂C, in which only the guest changes", "guest": "Si", "host": "amorphous Mo₂C", "what": "One extra Si atom, put in turn into each cell's roomiest void and the roomiest that lies 4.5 Å or more from that, and the lowest way that was found out of the place in which it comes to rest. That can be the site of a host atom, which it has pushed away. These are single hops, often uphill or with neighbours moving too, and not a path across the film.", "method": "Plane-wave PAW DFT in our DFT code, in neutral cells at the host's own lattice, with a Gaussian smearing of 0.1 eV and no vibrational terms. r²SCAN relaxed the atoms to about 0.025 eV/Å, and ran climbing-image elastic bands to 0.06, at the one k-point (¼, ¼, ¼) and without the program's default test that a top has only one unstable direction. Its energies are single points with a search for lower electronic states, on a shifted 2×2×2 mesh, with a smooth cutoff centred on 510 eV, and are extrapolated to no smearing. PBEsol and RPBE have the same structures, scaled to the host's volume in that functional, with no relaxation or search of their own, so a very low barrier can come out negative. They start from r²SCAN's state, or for a foreign guest from V to Ni afresh, with a moment on it.", "search": "The learned potential PET-MAD-S 1.6 let the guest fall, up to six times, to any lower state that it found within 2 Å or behind a barrier under 0.3 eV. It then pulled it in up to 16 directions until it rested in a well 2 Å or more away, and relaxed up to six of those paths. r²SCAN ran up to four of the lowest. From r²SCAN's start, another learned potential then made bands to up to 32 points around the guest, and r²SCAN ran up to three of the lowest. Where r²SCAN met a lower start, both searches proposed again from there, for up to six rounds in all. r²SCAN's lowest band from the last start that moves the guest 1.8 Å or more is given, with any that ends in a well preferred.", "definitions": "The solution energy is the cell's with the guest, less the host's and that of an atom of the guest's element. Where the host relaxed to a lower state once the guest was taken out, that state is the reference (host_settled_by_eV). The barrier is the path's top over its start, and the top over the element is the sum of those two. Any settling of the glass along the path counts in its top and end. An element's reference is its crystal, relaxed in each functional: diamond-type Si. A rate is (kT/h) exp(−barrier/kT), with that prefactor assumed, for a guest that is already at the start. It ignores the hop back, and so is no rate of diffusion. Neighbours lie within 0.45 Å of the sum of the two covalent radii. Charges and volumes are Bader's, and are null where the program warned of unstable basins at or beside the guest, and for Be, whose charges proved erratic. Moments are Hirshfeld's, and in a host that is otherwise no magnet a small one on the cell alone may be an artefact. atoms_near lists those within 3.6 Å of the guest, by their x, y and z from it in Å. band is at the one k-point, and gives each image's distance of the guest from its start in Å, and its energy in eV. Of the other bands, an unfinished one was usually stopped as too high, so its top is no saddle, and one to no well ends under 0.05 eV below its top. band's_warnings are the program's own codes. estimated_change_at_a_relaxed_volume_eV comes from the pressures and the bulk modulus, and isn't included in any value.", "lab_check": "This missed its check. It rests on three loose measurements of Cu's activation energy, with a mark of 25% on average. The last probably includes the energy of solution, and our mean top over the element is 58% under it. We found no value that we could use for amorphous Ta–N, Ta–Si–N, Ti–Si–N, W–N or a carbide. In 32 scored cases in metallic glasses the same barrier was on average 53% off, and too low in all. So these single hops' barriers and rates shouldn't be taken for those of long-range diffusion. No solution energy was checked.", "known_errors": "Sites differ, so in nitrides and carbides a case's mean solution energy has a standard error of about 0.24 eV (34% of its typical size), and its mean barrier one of 0.23 eV (18%). In other hosts those are 0.16 eV (26%) and 0.18 eV (16%). A missed path leaves a barrier too high, and a missed site leaves a solution energy too high and usually its barrier too low. A settling of the glass that no run exposed counts as binding, and leaves a solution energy too low. The later rounds of the search lowered the first round's top by over 0.1 eV in 161 of 791 voids. In 5% of hops the motion across the top is chiefly the host's, so the barrier of the guest's own step may differ. In 15 cases, a search twice as hard from another seed moved 90 solution energies by a mean of 0.24 eV (31% of their mean size): 22 down and 14 up by over 0.1 eV, and at worst by 2.0. It moved 88 barriers by a mean of 0.29 eV (22% of their mean size): 22 down and 24 up by over 0.1 eV, and at worst by 2.5. It moved those 15 cases' mean barriers by a mean of 0.16 eV (12% of their mean size). Going from the one k-point to the mesh moved 1309 barriers of voids and vacancies by a mean of 0.05 eV (5% of their mean size), and a 3×3×3 mesh then moved 16 voids' barriers by a mean of 0.02 eV (1% of their mean size). VASP's r²SCAN, on the same structures, differed from 23 barriers by a mean of 0.005 eV (0.5% of their mean size). The test of a top's order left 13 voids' barriers unchanged, 12 of them in metallic glasses. Three more, in trial cells of nitrides, gave no comparison, as the repeat found a lower start. No larger cell was tried.", "the_host": {"cells": "3 periodic cells with no surface, chosen from four or five for a low energy and no strong Bragg peak, though so small a cell can be partly ordered or demixed. Learned potentials quenched them from the melt (NEP89, under 1 GPa, at about 40 and 200 K/ps). The learned PET-MAD-S 1.6 annealed each briefly and kept whichever of 470 or more local disturbances, swaps of unlike atoms among them, lowered it, and r²SCAN relaxed it to about zero stress. Such a glass can still settle further, and a deposited film can be more porous, less pure or crystalline.", "atoms_in_a_cell": {"C": 36, "Mo": 72}, "in_r²SCAN_without_spin": {"density_g_cm3": 9.02, "one_cell's_rough_bulk_modulus_GPa": 280, "states_at_the_Fermi_level_per_eV_and_atom": 0.53, "mean_Bader_charges_e": {"C": -1.48, "Mo": 0.74}}}, "over_the_voids": {"top_over_the_element_eV": {"count": 6, "mean": {"r²SCAN": 1.64, "PBEsol": 1.35, "RPBE": 1.53}, "r²SCAN's_range": [1.33, 1.92], "r²SCAN's_standard_error": 0.1, "methods'_agreement_beyond_0.05_eV": {"on_each_member's_sign": {"agree": 6, "disagree": 0}, "on_each_pair's_order": {"agree": 11, "disagree": 2, "too_close_to_tell": 2}}}}, "voids": [{"cell": 1, "took_the_site_of_a_host_atom": "C", "top_over_the_element_eV": {"r²SCAN": 1.33, "PBEsol": 1.3, "RPBE": 1.38}, "in_r²SCAN": {"start's_distance_from_the_void_Å": 1.8, "at_the_start": {"neighbours": {"Mo": {"count": 9, "shortest_Å": 2.44, "mean_Å": 2.67}}, "charge_e": -0.62, "volume_Å³": 15.5, "moment_μB": 0.0, "atoms_near": "Mo 0.63 0.31 -2.34; Mo 1.11 -1.83 1.20; Mo -2.33 -0.02 -1.15; Mo -1.78 -1.50 1.27; Mo -0.54 -2.37 -1.17; Mo -1.75 1.18 1.73; Mo 2.70 0.59 -0.23; Mo -0.81 2.59 -0.82; Mo 1.03 1.19 2.42; C -0.24 2.63 1.22; Mo 2.09 -2.07 -1.70; C 1.44 -0.87 2.96; C -3.38 -0.07 0.64; C 0.05 2.30 -2.64"}, "host_atoms_displaced_over_1_Å_at_the_start": {"C": 1}, "rise_in_the_cell's_pressure_on_insertion_GPa": 2.53, "estimated_change_at_a_relaxed_volume_eV": {"solution_energy": -0.1, "barrier": -0.09}, "at_the_top": {"neighbours": {"C": {"count": 1, "shortest_Å": 1.92, "mean_Å": 1.92}, "Mo": {"count": 5, "shortest_Å": 2.38, "mean_Å": 2.53}}, "charge_e": 0.5, "volume_Å³": 12.7, "moment_μB": 0.0, "atoms_near": "C 1.91 0.14 0.18; Mo -2.22 -0.81 -0.30; Mo 1.51 -1.24 -1.42; Mo 1.05 2.02 0.99; Mo -1.72 1.92 0.36; C -1.90 0.29 1.85; Mo -0.49 -1.11 2.46; Mo 2.20 -1.84 1.38; Mo -0.61 -1.72 -2.66; Mo -0.22 -3.25 -0.39; C 0.43 -2.87 1.70; Mo 0.52 0.94 -3.19; Mo 2.81 1.29 -1.52; C -0.24 3.44 -0.08; C -3.29 0.92 -0.74; Mo -2.27 0.72 -2.64"}, "moving_most_across_the_top": "the guest", "at_the_end": {"neighbours": {"C": {"count": 1, "shortest_Å": 1.87, "mean_Å": 1.87}, "Mo": {"count": 7, "shortest_Å": 2.37, "mean_Å": 2.61}}, "charge_e": 0.68, "volume_Å³": 11.1, "moment_μB": 0.0}, "jump_Å": 2.17, "neighbours_left_behind": 5, "other_atoms_that_moved_over_1_Å": ["C 1.6", "Mo 1.2", "Mo 1.2", "C 1.1"], "band": [[0.0, 0.0], [0.1, 0.89], [0.2, 1.09], [0.3, 1.69], [0.3, 0.48], [0.5, 0.5], [0.4, 0.58], [0.6, 0.8], [1.5, 1.89], [2.0, 1.75], [2.2, 1.74]], "other_bands'_tops_eV": ["4.09 (unfinished)", "4.11 (unfinished)", "4.31 (unfinished)"], "moved_with_spin": false, "rise_in_the_cell's_pressure_from_start_to_top_GPa": 1.0}}, {"cell": 1, "doubts": ["Some of these results are doubtful; see the notes after them."], "top_over_the_element_eV": {"r²SCAN": 1.92, "PBEsol": 1.8, "RPBE": 1.87}, "in_r²SCAN": {"start's_distance_from_the_void_Å": 0.5, "at_the_start": {"neighbours": {"C": {"count": 1, "shortest_Å": 1.97, "mean_Å": 1.97}, "Mo": {"count": 9, "shortest_Å": 2.51, "mean_Å": 2.67}}, "charge_e": 0.15, "volume_Å³": 12.3, "moment_μB": 0.0}, "host_atoms_displaced_over_1_Å_at_the_start": {"C": 1}, "rise_in_the_cell's_pressure_on_insertion_GPa": 2.28, "estimated_change_at_a_relaxed_volume_eV": {"solution_energy": -0.08, "barrier": -0.09}, "at_the_top": {"neighbours": {"Mo": {"count": 8, "shortest_Å": 2.31, "mean_Å": 2.56}}, "charge_e": -0.35, "volume_Å³": 13.7, "moment_μB": 0.0, "atoms_near": "Mo 1.06 -2.03 -0.31; Mo 1.32 2.03 0.01; Mo -2.36 -0.57 0.37; Mo -1.06 1.36 -1.76; Mo -0.98 1.33 1.84; Mo 0.17 -1.67 2.18; Mo 1.62 -0.14 -2.22; Mo -1.35 -1.52 -1.97; C 0.98 2.13 2.05; C -1.73 -1.02 2.45; C -0.36 0.01 -3.15; Mo 3.09 -0.14 0.90; C 2.88 1.12 -0.93; C 2.45 -2.05 1.29"}, "moving_most_across_the_top": "C, 3.8 Å from the guest", "at_the_end": {"neighbours": {"Mo": {"count": 8, "shortest_Å": 2.31, "mean_Å": 2.56}}, "charge_e": -0.35, "volume_Å³": 13.6, "moment_μB": 0.0}, "jump_Å": 2.28, "neighbours_left_behind": 6, "other_atoms_that_moved_over_1_Å": ["C 1.2"], "band": [[0.0, 0.0], [0.2, 0.22], [0.8, 0.78], [1.6, 1.66], [2.2, 1.7], [2.3, 1.94], [2.3, 1.73]], "other_bands'_tops_eV": ["2.27", "3.04", "1.73 (to no well)", "1.73 (to no well)", "3.28 (unfinished)"], "moved_with_spin": false, "rise_in_the_cell's_pressure_from_start_to_top_GPa": 1.03}, "notes_on_the_results": {"doubts": ["The motion across the top is chiefly that of other atoms, so the barrier of the hopping atom's own step may differ."]}}, {"cell": 2, "doubts": ["Some of these results are doubtful; see the notes after them."], "top_over_the_element_eV": {"r²SCAN": 1.4, "PBEsol": 0.91, "RPBE": 1.15}, "in_r²SCAN": {"start's_distance_from_the_void_Å": 0.4, "at_the_start": {"neighbours": {"C": {"count": 1, "shortest_Å": 1.98, "mean_Å": 1.98}, "Mo": {"count": 8, "shortest_Å": 2.4, "mean_Å": 2.49}}, "charge_e": 0.09, "volume_Å³": 10.9, "moment_μB": 0.0}, "host_atoms_displaced_over_1_Å_at_the_start": {"C": 1}, "rise_in_the_cell's_pressure_on_insertion_GPa": 2.08, "estimated_change_at_a_relaxed_volume_eV": {"solution_energy": -0.06, "barrier": -0.04}, "at_the_top": {"neighbours": {"C": {"count": 1, "shortest_Å": 1.86, "mean_Å": 1.86}, "Mo": {"count": 8, "shortest_Å": 2.37, "mean_Å": 2.54}}, "charge_e": 0.26, "volume_Å³": 10.6, "moment_μB": 0.0, "atoms_near": "C 0.99 1.49 -0.50; Mo 1.69 -1.22 -1.14; Mo -0.94 -0.30 -2.20; Mo 0.41 -1.27 2.03; Mo -0.55 1.34 2.00; Mo -0.95 2.19 -0.79; Mo -2.54 -0.23 0.12; Mo -0.72 -2.51 -0.22; C -1.70 -0.35 2.09; C 1.50 0.61 2.37; Mo 2.65 1.09 0.56; C -2.26 -1.75 -1.47; C -1.64 2.90 0.94; C 0.90 -1.27 -3.18"}, "moving_most_across_the_top": "C, 1.9 Å from the guest", "at_the_end": {"neighbours": {"C": {"count": 2, "shortest_Å": 2.01, "mean_Å": 2.05}, "Mo": {"count": 7, "shortest_Å": 2.38, "mean_Å": 2.55}}, "charge_e": 0.61, "volume_Å³": 10.5, "moment_μB": 0.0}, "jump_Å": 2.13, "neighbours_left_behind": 4, "other_atoms_that_moved_over_1_Å": ["C 1.9"], "band": [[0.0, 0.0], [0.0, 0.26], [0.1, 0.79], [0.3, -0.12], [0.4, -0.31], [0.3, -0.28], [0.8, -0.27], [1.6, 0.31], [1.9, 0.53], [2.1, 0.46]], "band's_warnings": ["neb_end_point"], "other_bands'_tops_eV": ["1.29", "1.11 (unfinished)", "1.19 (unfinished)", "1.96 (unfinished)", "2.13 (unfinished)"], "moved_with_spin": false, "rise_in_the_cell's_pressure_from_start_to_top_GPa": 0.62}, "notes_on_the_results": {"doubts": ["Between its ends the band dips 0.3 eV below both, so the barrier isn't that of leaving the lowest state on the way."]}}, {"cell": 2, "top_over_the_element_eV": {"r²SCAN": 1.8, "PBEsol": 1.63, "RPBE": 1.68}, "in_r²SCAN": {"start's_distance_from_the_void_Å": 1.6, "at_the_start": {"neighbours": {"Mo": {"count": 7, "shortest_Å": 2.34, "mean_Å": 2.5}}, "charge_e": -0.13, "volume_Å³": 12.9, "moment_μB": 0.0, "atoms_near": "Mo -2.31 0.26 0.26; Mo 1.86 -0.74 -1.32; Mo -0.06 1.05 2.17; Mo 1.35 1.94 -0.48; Mo 0.65 -2.08 1.05; Mo -0.97 0.89 -2.12; C 1.37 -0.35 2.49; C -2.37 -0.95 -1.60; Mo -0.56 -1.99 -2.23; C 0.63 -0.36 -3.03; C 3.07 0.78 -0.43; C -2.37 -1.43 1.59; C -0.46 -3.15 -0.47; C 2.46 -2.16 -0.01; C 0.92 2.80 1.55; C -2.32 2.28 -0.82; C 0.19 2.54 -2.30; Mo -0.67 3.43 -0.07; Mo -2.45 -2.60 -0.11"}, "host_atoms_displaced_over_1_Å_at_the_start": {}, "rise_in_the_cell's_pressure_on_insertion_GPa": 3.0, "estimated_change_at_a_relaxed_volume_eV": {"solution_energy": -0.13, "barrier": -0.03}, "at_the_top": {"neighbours": {"C": {"count": 1, "shortest_Å": 1.92, "mean_Å": 1.92}, "Mo": {"count": 6, "shortest_Å": 2.31, "mean_Å": 2.43}}, "charge_e": 0.56, "volume_Å³": 10.4, "moment_μB": 0.0, "atoms_near": "C 0.55 -0.20 1.84; Mo -0.11 -2.29 0.23; Mo -0.94 1.33 1.66; Mo 0.36 2.00 -1.22; Mo 0.98 -0.63 -2.07; Mo -2.39 0.35 -0.46; Mo 1.93 1.61 1.00; C 2.21 0.92 -1.36; C 1.67 -2.15 -0.95; C 0.05 3.03 0.83; Mo 2.20 -1.43 1.92; Mo 3.31 -0.66 -0.39; Mo -0.81 -1.47 2.95; C -3.17 -1.24 0.73; Mo -1.72 0.91 -2.93; C -1.32 -3.08 -1.28"}, "moving_most_across_the_top": "the guest", "at_the_end": {"neighbours": {"C": {"count": 1, "shortest_Å": 1.86, "mean_Å": 1.86}, "Mo": {"count": 7, "shortest_Å": 2.32, "mean_Å": 2.48}}, "charge_e": 0.53, "volume_Å³": 10.2, "moment_μB": 0.0}, "jump_Å": 2.12, "neighbours_left_behind": 3, "other_atoms_that_moved_over_1_Å": ["C 1.0"], "band": [[0.0, 0.0], [0.5, 0.27], [1.1, 0.42], [1.6, 0.1], [1.9, -0.13], [2.2, -0.02], [2.1, -0.12]], "other_bands'_tops_eV": ["0.44", "1.43 (unfinished)", "1.61 (unfinished)"], "moved_with_spin": false, "rise_in_the_cell's_pressure_from_start_to_top_GPa": 0.34}}, {"cell": 3, "doubts": ["Some of these results are doubtful; see the notes after them."], "top_over_the_element_eV": {"r²SCAN": 1.62, "PBEsol": 1.13, "RPBE": 1.44}, "in_r²SCAN": {"start's_distance_from_the_void_Å": 0.1, "at_the_start": {"neighbours": {"C": {"count": 4, "shortest_Å": 1.92, "mean_Å": 2.07}, "Mo": {"count": 8, "shortest_Å": 2.48, "mean_Å": 2.65}}, "charge_e": 1.45, "volume_Å³": 7.7, "moment_μB": 0.0, "atoms_near": "C -1.13 -0.01 1.55; C 1.13 1.40 1.11; C -1.09 -1.56 -0.93; C 1.64 -0.44 -1.29; Mo 1.39 1.87 -0.85; Mo -0.41 0.04 -2.46; Mo 2.22 -0.80 0.82; Mo -0.65 -2.02 1.40; Mo -2.56 -0.37 -0.05; Mo -1.21 2.05 1.34; Mo 0.77 -2.47 -1.16; Mo 0.59 0.57 2.90; C -0.15 2.06 -2.29; Mo -2.20 2.03 -1.37"}, "host_atoms_displaced_over_1_Å_at_the_start": {}, "rise_in_the_cell's_pressure_on_insertion_GPa": 1.26, "estimated_change_at_a_relaxed_volume_eV": {"solution_energy": -0.02, "barrier": -0.04}, "at_the_top": {"neighbours": {"C": {"count": 3, "shortest_Å": 1.92, "mean_Å": 2.06}, "Mo": {"count": 8, "shortest_Å": 2.47, "mean_Å": 2.66}}, "charge_e": 1.14, "volume_Å³": 8.9, "moment_μB": 0.0, "atoms_near": "C -1.18 0.02 1.51; C 1.03 1.50 1.11; C -1.19 -1.50 -0.97; C 1.56 0.18 -1.86; Mo 1.25 1.95 -0.86; Mo -0.51 0.13 -2.45; Mo 2.12 -0.95 1.05; Mo -0.75 -2.02 1.42; Mo -2.62 -0.31 -0.07; Mo 0.65 -2.40 -1.14; Mo -1.30 2.09 1.34; Mo 0.53 0.58 2.86; C -0.32 2.17 -2.29; Mo -2.31 2.08 -1.39"}, "moving_most_across_the_top": "C, 2.4 Å from the guest", "at_the_end": {"neighbours": {"C": {"count": 1, "shortest_Å": 2.06, "mean_Å": 2.06}, "Mo": {"count": 7, "shortest_Å": 2.36, "mean_Å": 2.52}}, "charge_e": 0.11, "volume_Å³": 12.8, "moment_μB": 0.0}, "jump_Å": 1.97, "neighbours_left_behind": 7, "other_atoms_that_moved_over_1_Å": ["C 1.8"], "band": [[0.0, 0.0], [0.1, 0.22], [0.1, 0.75], [0.1, 0.26], [0.2, -0.05], [0.5, 0.04], [1.0, 0.25], [1.5, 0.29], [1.8, 0.23], [2.0, 0.2]], "band's_warnings": ["neb_end_point"], "other_bands'_tops_eV": ["1.10", "1.10 (unfinished)", "1.53 (unfinished)"], "proposed_paths_that_gave_no_band": 1, "moved_with_spin": false, "rise_in_the_cell's_pressure_from_start_to_top_GPa": 0.79}, "notes_on_the_results": {"doubts": ["The motion across the top is chiefly that of other atoms, so the barrier of the hopping atom's own step may differ."]}}, {"cell": 3, "top_over_the_element_eV": {"r²SCAN": 1.8, "PBEsol": 1.31, "RPBE": 1.64}, "in_r²SCAN": {"start's_distance_from_the_void_Å": 0.4, "at_the_start": {"neighbours": {"C": {"count": 1, "shortest_Å": 2.12, "mean_Å": 2.12}, "Mo": {"count": 8, "shortest_Å": 2.29, "mean_Å": 2.59}}, "charge_e": 0.25, "volume_Å³": 11.5, "moment_μB": 0.0, "atoms_near": "C 1.93 0.64 0.61; Mo -1.52 1.70 -0.22; Mo 0.93 -0.64 2.11; Mo 1.33 1.41 -1.50; Mo -0.81 -2.30 0.41; Mo 0.04 -0.73 -2.42; Mo 2.38 -1.02 -0.59; C 1.36 -2.33 0.83; Mo -2.39 -0.59 -1.57; Mo 1.13 2.51 1.15; C -1.13 -1.40 2.51; Mo -1.25 0.74 2.91; C -1.12 -2.53 -1.72; C -2.86 1.10 1.55; Mo -3.02 -0.95 1.37; C -0.86 3.36 0.93"}, "host_atoms_displaced_over_1_Å_at_the_start": {}, "rise_in_the_cell's_pressure_on_insertion_GPa": 2.3, "estimated_change_at_a_relaxed_volume_eV": {"solution_energy": -0.07, "barrier": 0.01}, "at_the_top": {"neighbours": {"C": {"count": 1, "shortest_Å": 1.96, "mean_Å": 1.96}, "Mo": {"count": 8, "shortest_Å": 2.41, "mean_Å": 2.65}}, "charge_e": 0.28, "volume_Å³": 12.2, "moment_μB": 0.0, "atoms_near": "C 1.31 -0.29 1.43; Mo -2.31 0.40 0.57; Mo -0.71 -1.39 -1.86; Mo 0.33 1.76 1.67; Mo 1.55 -1.91 -0.02; Mo 0.63 1.29 -2.00; Mo -0.05 -1.38 2.53; Mo 2.91 0.66 0.60; Mo -0.92 2.88 -0.51; C 0.97 -0.47 -3.14; C -1.87 2.38 1.36; Mo -2.09 1.13 -2.42; C 0.41 -3.10 1.35; C 0.92 -2.86 -1.83; Mo 2.12 2.80 -0.57"}, "moving_most_across_the_top": "Mo, 2.5 Å from the guest", "at_the_end": {"neighbours": {"C": {"count": 1, "shortest_Å": 2.09, "mean_Å": 2.09}, "Mo": {"count": 8, "shortest_Å": 2.46, "mean_Å": 2.63}}, "charge_e": 0.01, "volume_Å³": 13.0, "moment_μB": 0.0}, "jump_Å": 1.96, "neighbours_left_behind": 3, "other_atoms_that_moved_over_1_Å": ["Mo 1.9", "Mo 1.6"], "band": [[0.0, 0.0], [0.2, 0.25], [0.5, 0.45], [0.7, 0.57], [1.0, 0.8], [1.4], [1.8, 0.43], [2.0, 0.18], [2.0, 0.28]], "band's_warnings": ["neb_end_point"], "other_bands'_tops_eV": ["1.03", "1.05", "1.05", "1.05", "1.18 (unfinished)"], "moved_with_spin": false, "rise_in_the_cell's_pressure_from_start_to_top_GPa": -0.17}}], "run_times": ["a search for paths on the learned potential PET-MAD-S 1.6 (109 atoms): 4,097 s on 16 vCPUs (AMD EPYC).", "r²SCAN relaxations and elastic bands in our DFT code, for a guest in a void, 13 runs (109 atoms): 28 to 136 s each on one H100.", "searches for saddles and their ends with a learned potential, and not DFT, 6 runs (109 atoms): 101 to 186 s each on one shared H100.", "searches for lower electronic states, and single points in r²SCAN, PBEsol and RPBE, in our DFT code, 8 runs (108 to 109 atoms): 29 to 80 s each on one H100.", "a search for paths on the learned potential PET-MAD-S 1.6 (109 atoms): 870 s on 4 vCPUs (Intel Xeon).", "r²SCAN relaxation of an element's crystal in our DFT code (2 atoms): 6 s on 8 vCPUs (AMD EPYC).", "PBEsol relaxation of an element's crystal in our DFT code (2 atoms): 5 s on 8 vCPUs (AMD EPYC).", "RPBE relaxation of an element's crystal in our DFT code (2 atoms): 6 s on 8 vCPUs (AMD EPYC).", "searches for lower electronic states, and single points in r²SCAN, PBEsol and RPBE, in our DFT code (108 atoms): 27 s on one H200."]}